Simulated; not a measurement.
{"formula": "Ba2NbN3", "space_group": "Cmce", "property": "band gap", "method": {"name": "HSE06, without phonons or spin–orbit coupling, but for the values that name the coupling", "program": "dft", "known_error": "In our tests on 150 semiconductors to which it gave 1 to 4 eV, HSE06 missed the measured gap by 0.3 eV on average, and was up to about 1 eV too narrow in ionic ones."}, "notes": ["Coordinates of k are in the reciprocal axes of the conventional cell."], "values": {"band_gap_eV": 2.9, "gap_type": "direct", "valence_top_at": "zone-boundary point k = (0, 1, 0)", "conduction_bottom_at": "zone-boundary point k = (0, 1, 0)", "least_direct_gap_eV": 2.9, "band_gap_with_spin_orbit_eV": 2.9}, "structure": {"cell": {"a": 6.17, "b": 11.899, "c": 13.262}, "sites": [["Ba", "8f", 0, 0.0532, 0.142], ["Ba", "8f", 0, 0.1346, 0.5781], ["Nb", "8f", 0, 0.2486, 0.3356], ["N", "8e", 0.25, 0.2889, 0.25], ["N", "8f", 0, 0.0914, 0.3686], ["N", "8f", 0, 0.1587, 0.953]], "relaxed_in": "r²SCAN", "starting_structure": "a guess, made by putting other elements into another crystal's structure, and relaxing or resizing it with learned potentials"}, "ground_state": {"method": "r²SCAN", "program": "dft", "energy_above_hull_meV_per_atom": 6, "band_gap_eV": 2.29, "magnetic_order": "none"}, "notes_on_the_results": {"notes": ["Spin–orbit coupling doesn't change the gap in r²SCAN on this structure, and so is taken not to change HSE06's.", "The remaining notes are on the crystal's structure and ground state.", "The crystal lies 6 meV per atom above another structure of this formula, one from the Materials Project in space group C2/c."]}, "run_times": {"this_property": ["HSE06 single point with band energies (24 atoms, 24 k-points, bands at 3 k-points): 13 s on 32 vCPUs (AMD EPYC).", "r²SCAN+SOC single point with band energies (24 atoms, 24 k-points, with a search for the band edges over many further k-points): 26 s on 16 vCPUs (AMD EPYC).", "Together these used 14 vCPU-minutes.", "Of these, the runs added for a study of the band edges with spin–orbit coupling (methods run: r²SCAN+SOC) used 6.9 vCPU-minutes.", "A calculation may also rest on runs that weren't added for it."]}}